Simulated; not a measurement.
{"formula": "CsLu7Se11", "space_group": "Cmce", "property": "relaxed structure and ground state", "method": {"name": "BLYP", "program": "dft", "in_general": "The crystal is relaxed with density functional theory in a plane-wave PAW code, using BLYP, a GGA functional, with spin. DFT starts from a learned potential's guess (PET-MAD or PET-OMat) where that lies near the starting structure, and from the starting structure too where the guess goes far. A few collinear magnetic orders are tried wherever a moment survives, and the relaxation keeps the starting symmetry unless such an order lowers it. All this is at 0 K, for perfectly ordered crystals, without zero-point energy, spin–orbit coupling, a Hubbard U or long-range dispersion forces."}, "structure": {"cell": {"a": 16.4, "b": 14.219, "c": 20.031}, "sites": [["Cs", "8f", 0, 0.0864, 0.0985], ["Lu", "8c", 0.25, 0.25, 0], ["Lu", "8d", 0.3766, 0, 0], ["Lu", "8f", 0, 0.0949, 0.6755], ["Lu", "16g", 0.1273, 0.1751, 0.3272], ["Lu", "16g", 0.2469, 0.0809, 0.8405], ["Se", "8e", 0.25, 0.261, 0.25], ["Se", "8f", 0, 0.0735, 0.4093], ["Se", "8f", 0, 0.2402, 0.2487], ["Se", "16g", 0.1258, 0.1614, 0.5821], ["Se", "16g", 0.1308, 0.1717, 0.9158], ["Se", "16g", 0.1293, 0.0024, 0.7455], ["Se", "16g", 0.2425, 0.0858, 0.4173]], "relaxed_in": "BLYP", "starting_structure": "a measured one from the Crystallography Open Database", "before_relaxation": {"space_group": "Cmce", "cell": {"a": 15.849, "b": 13.858, "c": 19.509}, "sites": [["Cs", "8f", 0, 0.0869, 0.0931], ["Lu", "8c", 0.25, 0.25, 0], ["Lu", "8d", 0.3752, 0, 0], ["Lu", "8f", 0, 0.0953, 0.6754], ["Lu", "16g", 0.1266, 0.1742, 0.3281], ["Lu", "16g", 0.2456, 0.0816, 0.8405], ["Se", "8e", 0.25, 0.2606, 0.25], ["Se", "8f", 0, 0.0756, 0.4104], ["Se", "8f", 0, 0.237, 0.2459], ["Se", "16g", 0.1244, 0.1634, 0.5818], ["Se", "16g", 0.1264, 0.1703, 0.9175], ["Se", "16g", 0.1288, 0.0015, 0.7468], ["Se", "16g", 0.2468, 0.0861, 0.417]]}}, "values": {"volume_Å3_per_atom": 30.73, "density_g_per_cm3": 6.33, "formation_energy_eV_per_atom": -1.864, "band_gap_eV": 1.76, "least_direct_gap_eV": 1.84, "magnetic_order": "none"}, "measured": ["Measured at an unlisted temperature: a = 15.849 Å, b = 13.858 Å and c = 19.509 Å (Lin et al., Inorganic Chemistry, 2012; COD 4328907). The relaxed volume is 9.0% larger. In the measured cell, the relaxed fractional coordinates put every atom within 0.11 Å of its measured place. One Cs atom's nearest Cs in the measured crystal lies at 4.36 Å, and in the relaxed one those two lie 4.65 Å apart. Either the calculation or the measurement may be at fault, since published coordinates are often much less sure than the cell."], "notes_on_the_results": {"notes": ["Relaxed CsLu₇Se₁₁: space group Cmce, 76 atoms in the primitive cell, 30.73 Å³ per atom, 6.33 g/cm³", "Neighbours: Cs has 11 Se at 3.72 to 4.41 Å. Lu1, Lu2 and Lu4 have 6 Se at 2.77 to 3.03 Å [LuSe₆ octahedron, angles 82 to 97°]. Lu3 has 6 Se (1 at 2.76, 2 at 2.86 and 3 at 2.94 Å) [LuSe₆ octahedron, angles 84 to 97°]. Lu5 has 6 Se at 2.75 to 2.93 Å and 1 Lu at 3.63 Å [LuSe₆ octahedron, angles 84 to 98°]. Se1 has 4 Lu (2 at 2.82 and 2 at 2.89 Å). Se2 has 5 Lu (2 at 2.91, 1 at 2.94 and 2 at 3.03 Å). Se3 has 3 Lu (1 at 2.76 and 2 at 2.77 Å) and 1 Cs at 3.72 Å. Se4 and Se6 have 4 Lu at 2.82 to 2.94 Å and 1 Cs at 3.98 to 4.15 Å. Se5 has 3 Lu (1 at 2.75 and 2 at 2.81 Å) and 2 Cs at 4.26 and 4.41 Å. Se7 has 4 Lu at 2.83 to 2.91 Å and 1 Cs at 4.23 Å.", "Formation energy: −1.864 eV per atom, from bcc Cs (space group Im-3m), hcp Lu (space group P6_3/mmc) and trigonal Se (space group P3_121).", "Magnetism: no moments survive from a start with parallel spins.", "Band gap (BLYP): 1.76 eV, indirect, from Γ to the zone-boundary point k = (1, 0, 0). The least direct gap is 1.84 eV, at the zone-boundary point k = (1, 0, 0). Here k is in the reciprocal axes of the conventional cell."]}, "run_times": {"this_calculation": ["The learned potential PET-MAD, first guess at the structure, which DFT may not use (76 atoms): 16 s on 4 vCPUs (AMD EPYC).", "BLYP single point, 2 runs (76 atoms): 84 s (8 k-points, spin-polarised) and 97 s (18 k-points) on 16 vCPUs (Intel Xeon).", "BLYP relaxation (76 atoms, 8 k-points, 6 steps): 86 s on 16 vCPUs (Intel Xeon).", "BLYP single point with band energies, 2 runs (76 atoms, 8 k-points): 1.8 min (bands at 8 k-points) and 1.8 min (bands at 13 k-points) on 16 vCPUs (Intel Xeon).", "Together these used 2.2 vCPU-hours."]}}